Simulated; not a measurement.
{"formula": "Mn3Pd12Ge", "space_group": "P4/mmm", "property": "orbital make-up of the electronic states", "method": {"name": "r²SCAN, with Löwdin's projections of the states", "program": "our DFT code", "known_error": "In our tests on 61 crystals, our DFT code and VASP agreed within 0.05 eV on a centre and 1 point on a share nine times in ten, but another choice of orbitals often changes a share by 10 to 60% of itself, and typically moves a centre by 0.1 eV, or by 0.3 for an early metal's d and 0.7 for a metal's p."}, "notes": ["Our DFT code projects the states on free atoms' orbitals, made orthogonal by Löwdin's method, and our own script averages over energy, so counts and shares are approximate.", "A shell's centre is the mean energy of the middle 80% of its filled states, over all its element's atoms, and its marks are the means around their 10% and 90% points. Its count includes its share of the bonds, so a formally empty shell has one too.", "Energies are from the Fermi level, and states are counted down to −12 eV, or −17 for Ge 4s and Ge 4p. A shell may have gaps between its marks, so its centre is a mean and needn't be a level. Weight in a distant band can pull a mark far out, and the centre too.", "Densities of states are of both spins, and are converged to about 5%, except beside narrow peaks and in dips. Those at the Fermi level are averaged over about 0.1 eV, so beside a steep edge they take in its tail.", "The rest of the states lies in shells that aren't named, such as most elements' outer s, or in no orbital, as between the atoms. Most metals' empty p shells aren't projected on, so their neighbours' counts and shares take in part of that weight.", "The remaining notes are on the crystal's structure and ground state.", "r²SCAN can give a metal moments that are too large, or that the real one lacks, and can choose the wrong order."], "caution": "The crystal's structure or ground state is in some doubt; see the notes after the results.", "structure": {"cell": {"a": 3.906, "c": 15.553}, "sites": [["Mn", "1a", 0, 0, 0], ["Mn", "2g", 0, 0, 0.2504], ["Pd", "1c", 0.5, 0.5, 0], ["Pd", "1d", 0.5, 0.5, 0.5], ["Pd", "2h", 0.5, 0.5, 0.251], ["Pd", "4i", 0, 0.5, 0.1252], ["Pd", "4i", 0, 0.5, 0.3769], ["Ge", "1b", 0, 0, 0.5]], "relaxed_in": "r²SCAN", "starting_structure": "a calculated one from the Alexandria database"}, "values": {"filled_shells": {"Mn 3d": {"electrons_per_atom": 5.4, "centre_eV": -2.86, "lower_mark_eV": -4.6, "upper_mark_eV": -1.0}, "Pd 4d": {"electrons_per_atom": 9.3, "centre_eV": -2.71, "lower_mark_eV": -4.7, "upper_mark_eV": -0.8}, "Ge 4s": {"electrons_per_atom": 1.5, "centre_eV": -8.48, "lower_mark_eV": -10.4, "upper_mark_eV": -1.0}, "Ge 4p": {"electrons_per_atom": 2.5, "centre_eV": -4.38, "lower_mark_eV": -6.0, "upper_mark_eV": -1.3}}, "states_at_the_fermi_level_per_eV_per_atom": 0.77, "mean_states_per_eV_per_atom_in_ranges_from_the_fermi_level": {"−1.5 to 0 eV": 1.39, "−0.3 to 0 eV": 0.98, "0 to 0.3 eV": 0.5, "0 to 1.5 eV": 0.31}, "shares_at_the_fermi_level_percent": {"Pd 4d": 77, "Mn 3d": 5, "Ge 4p": 2, "Ge 4s": 1, "the rest": 15}, "states_at_the_fermi_level_per_eV_per_atom_of_its_element": {"Mn 3d": 0.21, "Pd 4d": 0.79, "Ge 4s": 0.12, "Ge 4p": 0.24}}, "ground_state": {"method": "r²SCAN", "program": "our DFT code", "energy_above_hull_meV_per_atom": 29, "magnetic_order": "ferromagnetic", "kind_of_order_is_decided_in_this_method": false}, "notes_on_the_results": {"notes": ["Within 1.5 eV of the Fermi level the density of states, per eV and atom and averaged over about 0.1 eV, is highest (2.10) at −1.45 eV. Within 1.5 eV of the Fermi level it is lowest (0.21) at +1.00 eV.", "The remaining notes are on the crystal's structure and ground state.", "The magnetic order is undecided, since the lowest states are too close to rank with confidence."]}, "run_times": {"this_property": ["Our DFT code, r²SCAN single point with density of states (16 atoms, 243 k-points, 1,445-point k-mesh for the density of states, spin-polarised): 69 s on 16 vCPUs (AMD EPYC)."]}}